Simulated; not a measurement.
{"formula": "Ca2IrCu2", "space_group": "C2/c", "property": "Mössbauer parameters", "of": {"nucleus": "193Ir"}, "method": {"name": "r²SCAN", "program": "dft", "known_error": "These runs use's own PAW data, which differ from the ground state's."}, "notes": ["Spin–orbit coupling is left out, which can move the gradients at and beside Ir. In our tests it moved some heavy elements' by next to nothing, and Bi's in Bi₂Se₃ by over half."], "values": {"sites": {"Ir": {"isomer_shift_mm_per_s": 1.18, "quadrupole_splitting_mm_per_s": -2.27, "Vzz_1e21_V_per_m2": -14.7, "asymmetry": 0.07, "Vzz_axis": "at 19° to its shortest bond (to Cu)"}}}, "structure": {"cell": {"a": 8.879, "b": 5.412, "c": 8.205, "beta": 102.08}, "sites": [["Ca", "8f", 0.1524, 0.1257, 0.1572], ["Ir", "4e", 0, 0.6312, 0.25], ["Cu", "8f", 0.1264, 0.3747, 0.5019]], "relaxed_in": "r²SCAN", "starting_structure": "a calculated one from the Alexandria database"}, "ground_state": {"method": "r²SCAN", "program": "dft", "energy_above_hull_meV_per_atom": 66, "magnetic_order": "none"}, "notes_on_the_results": {"notes": ["The parameters are for atoms at rest. Velocities are for the γ ray of 73 keV. The splitting has the sign of eQVzz, for the ground level's tabulated quadrupole moment Q of +751 mb (Stone, IAEA, INDC(NDS)-0833, 2021).", "By Löwdin's projections in the DFT code, Ir's d orbitals hold 8.41 electrons, and dxy + dx²−y² − (dxz + dyz)/2 − dz² is +0.13, with z along the axis of Vzz. These counts move charge from anions to cations, so they compare only between sites with like neighbours, and to about 0.03 electron. A positive imbalance makes Vzz more positive, but uneven p orbitals, which aren't counted, often outweigh it.", "The isomer shift is against Ir metal, from the density at the nucleus by a straight line that is fitted to the measured shifts of 7 sites. So few sites make the known error itself unsure, and five of them are complex ions, which we calculated in salts of our own choice."]}, "run_times": {"this_property": ["r²SCAN single point with electric field gradients (10 atoms, 2,250 k-points): 53 s on 16 vCPUs (Intel Xeon).", "r²SCAN single point with electric field gradients on a coarser k-mesh as a check (10 atoms, 1,008 k-points): 77 s on 4 vCPUs (Intel Xeon).", "r²SCAN single point (10 atoms, 486 k-points): 15 s on 16 vCPUs (AMD EPYC).", "Together these used 23 vCPU-minutes."]}}